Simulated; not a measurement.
{"formula": "Ba2GaSe4", "space_group": "P2_1/c", "property": "relaxed structure and ground state", "method": {"name": "r²SCAN-L", "program": "VASP 6.6.1", "in_general": "The crystal is relaxed with density functional theory in VASP, a plane-wave PAW code, using r²SCAN-L, a meta-GGA functional that takes the density's Laplacian in place of the orbitals' kinetic energy, with spin. DFT starts from a learned potential's guess (PET-MAD or PET-OMat) where that lies near the starting structure, and from the starting structure too where the guess goes far. A few collinear magnetic orders are tried wherever a moment survives, and the relaxation keeps the starting symmetry unless such an order lowers it. All this is at 0 K, for perfectly ordered crystals, without zero-point energy, spin–orbit coupling, a Hubbard U or long-range dispersion forces. VASP gives the energies, forces and stresses, and our own optimiser moves the atoms and the cell, with the stress corrected for the finite cutoff. With moments it converges badly in VASP at these settings. In our tests on 16 small magnets a tenth of its runs failed, and only four crystals had a result after four or more hours on 16 CPUs. Four elements that it doesn't take here converged in it to energies that seem too low by over 0.1 eV per atom, and a compound could do the same.", "caveats": ["In our tests this functional took one or more elements, which it isn't run on, to energies that seem too low by over 0.1 eV per atom. A compound could do the same."]}, "structure": {"cell": {"a": 13.285, "b": 6.466, "c": 20.813, "beta": 104.4}, "sites": [["Ba", "4e", 0.0279, 0.233, 0.1871], ["Ba", "4e", 0.119, 0.2384, 0.462], ["Ba", "4e", 0.3543, 0.7441, 0.451], ["Ba", "4e", 0.3923, 0.2351, 0.2833], ["Ga", "4e", 0.1975, 0.684, 0.5996], ["Ga", "4e", 0.3863, 0.1767, 0.5983], ["Se", "4e", 0.0804, 0.7278, 0.1639], ["Se", "4e", 0.1107, 0.7364, 0.4823], ["Se", "4e", 0.1863, 0.0494, 0.3253], ["Se", "4e", 0.1874, 0.0779, 0.8243], ["Se", "4e", 0.2291, 0.1887, 0.1257], ["Se", "4e", 0.3743, 0.696, 0.115], ["Se", "4e", 0.3839, 0.2465, 0.4857], ["Se", "4e", 0.457, 0.7361, 0.3211]], "relaxed_in": "r²SCAN-L", "starting_structure": "a calculated one from the Materials Project", "before_relaxation": {"space_group": "P2_1/c", "cell": {"a": 13.436, "b": 6.541, "c": 21.035, "beta": 104.29}, "sites": [["Ba", "4e", 0.0275, 0.2315, 0.1876], ["Ba", "4e", 0.1184, 0.2372, 0.462], ["Ba", "4e", 0.3542, 0.7432, 0.4515], ["Ba", "4e", 0.3932, 0.235, 0.2838], ["Ga", "4e", 0.1965, 0.6831, 0.5998], ["Ga", "4e", 0.3849, 0.1769, 0.5982], ["Se", "4e", 0.0793, 0.7272, 0.1644], ["Se", "4e", 0.1108, 0.735, 0.4827], ["Se", "4e", 0.1867, 0.0503, 0.3258], ["Se", "4e", 0.1879, 0.0802, 0.8251], ["Se", "4e", 0.2286, 0.1868, 0.1258], ["Se", "4e", 0.3726, 0.693, 0.1157], ["Se", "4e", 0.3837, 0.2453, 0.4857], ["Se", "4e", 0.4579, 0.7362, 0.3218]]}}, "values": {"volume_Å3_per_atom": 30.92, "density_g_per_cm3": 5.06, "formation_energy_eV_per_atom": -1.611, "band_gap_eV": 1.19, "least_direct_gap_eV": 1.19, "magnetic_order": "none"}, "notes_on_the_results": {"notes": ["Relaxed Ba₂GaSe₄: space group P2_1/c, 56 atoms in the primitive cell, 30.92 Å³ per atom, 5.06 g/cm³", "Neighbours: Ba1 has 9 Se at 3.25 to 3.73 Å. Ba2 has 8 Se at 3.23 to 3.53 Å. Ba3 has 8 Se at 3.30 to 3.65 Å [BaSe₈ triangular dodecahedron]. Ba4 has 8 Se (7 at 3.28 to 3.47 and 1 at 4.24 Å) and 1 Ga at 3.87 Å [1 more Se at 4.56 Å]. Ga1 and Ga2 have 4 Se at 2.36 to 2.48 Å [GaSe₄ tetrahedron, angles 100 to 127°]. Se1 and Se8 have 1 Ga at 2.36 to 2.39 Å and 4 Ba at 3.23 to 3.73 Å. Se2 has 1 Ga at 2.45 Å and 5 Ba at 3.25 to 3.55 Å. Se3 and Se4 have 1 Se at 2.41 Å and 5 Ba at 3.28 to 3.65 Å. Se5 has 2 Ga at 2.46 and 2.48 Å (114° apart) and 3 Ba (1 at 3.25, 1 at 3.39 and 1 at 3.47 Å). Se6 has 2 Ga at 2.42 and 2.45 Å (113° apart) and 2 Ba at 3.30 and 3.38 Å. Se7 has 1 Ga at 2.38 Å and 5 Ba (4 at 3.30 to 3.43 and 1 at 4.24 Å).", "Formation energy: −1.611 eV per atom, from bcc Ba (space group Im-3m), α-Ga (space group Cmce) and trigonal Se (space group P3_121).", "Magnetism: no moments survive from a start with parallel spins.", "Band gap (r²SCAN-L): 1.19 eV, direct, at the zone-boundary point k = (0, 0.5, 0). Here k is in the reciprocal axes of the conventional cell."]}, "run_times": {"this_calculation": ["The learned potential PET-MAD, first guess at the structure, which DFT may not use (56 atoms): 14 s on 4 vCPUs (AMD EPYC).", "VASP, r²SCAN-L single point (56 atoms, 4 k-points, spin-polarised, light settings): 36 min on 16 vCPUs (AMD EPYC).", "VASP, r²SCAN-L single point (56 atoms, 18 k-points): 51 min on 32 vCPUs (AMD EPYC).", "The learned potential PET-OMat, finite-difference Hessian to precondition DFT's relaxation (56 atoms): 16 s on 4 vCPUs (Intel Xeon).", "VASP, r²SCAN-L relaxation (56 atoms, 4 k-points, 4 steps): 68 min on 32 vCPUs (AMD EPYC).", "VASP, r²SCAN-L single point with band energies (56 atoms, 8 k-points, bands at 56 k-points): 97 min on 32 vCPUs (AMD EPYC).", "Together these used 125 vCPU-hours."]}}